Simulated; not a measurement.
{"title": "Co-reactant's ligand exchange, on β-Si₃N₄(0001) with 6.0 NH₂ and 6.0 NH per nm²: first Hf(NEtMe)₄ binds at N–H and loses NEtMe as HNEtMe; then NH₃ replaces the grafted group's NEtMe with NH₂, releasing HNEtMe (twice); and in this step NH₃ replaces the grafted group's NEtMe with NH₂, releasing HNEtMe", "sort": "co-reactant's ligand exchange", "process": "Steps of this sort occur in a co-reactant's half-cycle of atomic layer deposition. These molecules and this surface are one of many combinations that were calculated for comparison, and need not be a working process.", "equation": "N–Hf(NH₂)₂(NEtMe)* + NH₃ → N–Hf(NH₂)₃* + HNEtMe", "notation": "A star marks what is bound to the surface. The atoms before a grafted atom count the surface's hydrogens that its ligands have taken, and it may be bonded to more. NEtMe is ethylmethylamido.", "surface": "β-Si₃N₄(0001) with 6.0 NH₂ and 6.0 NH per nm², carrying the product of N–H* + Hf(NEtMe)₄ → N–Hf(NEtMe)₃* + HNEtMe, and then of N–Hf(NEtMe)₃* + NH₃ → N–Hf(NH₂)(NEtMe)₂* + HNEtMe, and then of N–Hf(NH₂)(NEtMe)₂* + NH₃ → N–Hf(NH₂)₂(NEtMe)* + HNEtMe. Its Hf atom is bonded to one NH and one NH₂ of the face's own", "molecules": ["Hf(NEtMe)₄, tetrakis(ethylmethylamido)hafnium (TEMAH)", "NH₃, ammonia", "HNEtMe, ethylmethylamine"], "series": [{"series": "on β-Si₃N₄(0001) with 6.0 NH₂ and 6.0 NH per nm²: first HfL₄ binds at N–H and loses L as HL; then NH₃ replaces the grafted group's L with NH₂, releasing HL (twice); and in this step NH₃ replaces the grafted group's L with NH₂, releasing HL", "what_changes": "the ligand L", "here": "NEtMe"}, {"series": "on β-Si₃N₄(0001) with 6.0 NH₂ and 6.0 NH per nm²: NH₃ replaces one NEtMe of grafted Hf(NEtMe)₄ after another", "what_changes": "the number of ligands already replaced", "here": 2}], "method": {"slab": "The slab was cut from the bulk crystal, with five atomic planes. Its lowest layers are held at the bulk's places, and their cut bonds are capped with H. Its top was annealed with the learned potential PET-MAD-S 1.6, and r²SCAN+rVV10 then chose among several forms. The cell has r²SCAN+rVV10's own lattice constants. The crystal's own narrow channels run straight through the slab, to its held back. For this record DFT relaxed all but the 60 held atoms of the slab's 177 (HfSi₄₅C₃H₅₆N₇₂), in a periodic cell of 13.16 by 13.16 Å at 120° (1.50 nm²) that is 27.5 Å high.", "dft": "Plane-wave PAW DFT in our DFT code, with a cutoff of 510 eV (around which the plane waves fade out), the Γ point alone, Gaussian smearing of 0.01 eV and a dipole correction. Each gas is one molecule in a box, at the same cutoff. Structures were converged on r²SCAN+rVV10's own forces, to 0.03 eV/Å unless a doubt says otherwise, by our optimiser, in which a learned potential only chooses the next point. Each energy is then a single point with a search for lower electronic states, magnetic ones included. The values in HSE06-D3(BJ), rev-vdW-DF2, RPBE and ωB97M-V are such single points on r²SCAN+rVV10's structures, and not those methods' own minima or saddles. RPBE has no dispersion term, so can put a state that dispersion binds, as it does a large adsorbed molecule, far too high.", "search": "Paths were searched with the potential PET-MAD (PET-MAD-S 1.6, learned from r²SCAN without spin), with D3(BJ) added. From 4 choices of reacting atoms it relaxed 265 poses with the bonds half made, tried to climb from 34 of them to saddles, and drove the bonds from 20 other starts, and found 47 paths, repeats included. The choices were of these sorts: at the grafted Hf, with the molecule's hydrogen going straight to the NEtMe; at the grafted Hf, with the molecule's proton passed on by an NH₂ bonded to one Si; at the grafted Hf, with the molecule's proton passed on by an NH bonded to two Si; at the grafted Hf, with the molecule's proton passed on by an NH₂ bonded to one Hf and one Si. A second learned potential made 159 further searches for saddles and relaxed 200 poses of the adsorbed gas. 5 of the lowest paths were then tried in DFT. The record gives one that runs downhill from the gas if there is one, and otherwise the lowest, preferring those without side reactions. Each saddle has a negative curvature in DFT, and was followed down on both sides. A lower path, or another reaction altogether, may exist. Any barrier between the gas and the path's start wasn't searched for in DFT.", "zero_point_terms": "They are harmonic, from the vibrations of 12 atoms at and around the reacting bonds, with all the others held. Each is for r²SCAN+rVV10's own states, and needn't suit a method whose value is between others. None is given for a value whose free molecule isn't wholly among those atoms.", "warnings": "The optimiser's points go through the program's interface for dynamics, which can warn of a trajectory's energy whenever the search jumps to an unrelated structure. A real change of electronic state at a given structure shows against its single point, and is then listed as a doubt."}, "known_errors": ["This sort of step missed our check against measurements. Against 4 measured apparent activation energies, of silanes with silica's OH and of water with Al–CH₃, with zero-point terms added, r²SCAN+rVV10 was off by 0.27 eV on average (31% of their mean size), and too low in 2. On the same structures the error was 0.26 eV (30%) in HSE06-D3(BJ), 0.28 eV (33%) in rev-vdW-DF2, 0.48 eV (56%) in RPBE. Of 5 differences over 0.3 eV between those cases, r²SCAN+rVV10 had the right sign in 3, and was off by 0.45 eV (55%) on average. One reference was measured in supercritical CO₂, and one is our slope through two measured rates. No barrier of a metal precursor, or on a nitride, was checked. As a rough test of energies, one molecule's ligand exchanges in r²SCAN+rVV10 released this share of a whole cycle's measured heat, which includes the film's condensation: 72% for Al₂O₃.", "In 97 random steps of this kind, searched with one potential, a second search with twice the tries found a path more than 0.1 eV lower, or one with no barrier, in 16, where barriers averaged 0.9 eV. Three slower ones hadn't ended, and neither search can find a mechanism that wasn't among its routes.", "On our structures, mostly of non-metals, VASP's single points repeated 133 of r²SCAN+rVV10's barriers to 0.008 eV on average (1% of their mean size), and 159 reaction energies to 0.012 eV (1%). A finer k-mesh moved such values by under 0.01 eV on average (under 1%), and by 0.17 eV at most.", "Energies are electronic ones, extrapolated to no smearing, with no zero-point, thermal or entropy terms and no spin–orbit coupling. They hold for this slab and coverage, and the slab's size wasn't varied for this case."], "reacting_bonds": {"site_and_mechanism": "at the grafted Hf, with the molecule's hydrogen going straight to the NEtMe", "bonds_to_form": ["H179–N162", "Hf159–N178"], "bonds_to_break": ["N178–H179"], "bonds_free_to_break_or_stay": ["Hf159–N162"]}, "outcome": "One saddle was found on the path. The path's largest rise is from the adsorbed complex to the products apart.", "values": [{"quantity": "barrier", "definition": "The energy of the saddle less that of the adsorbed complex. The path itself starts 0.18 eV above the latter, and no barrier between those two was calculated.", "eV": {"r²SCAN+rVV10": 0.82, "HSE06-D3(BJ)": 0.84, "rev-vdW-DF2": 0.8, "RPBE": 0.66, "ωB97M-V": 0.94}, "agreement": "The slab's 4 methods with dispersion span 0.14 eV, or 17% of r²SCAN+rVV10's value.", "zero_point_term_to_add_eV": {"r²SCAN+rVV10": -0.14}}, {"quantity": "saddle's energy from the gas", "definition": "The energy of the saddle less that of the reactants apart. It's negative where the saddle lies below the gas's level.", "eV": {"r²SCAN+rVV10": 0.23, "HSE06-D3(BJ)": 0.24, "rev-vdW-DF2": 0.27, "RPBE": 0.59, "ωB97M-V": 0.38}, "agreement": "The slab's 4 methods with dispersion agree on the sign, and span 0.15 eV, or 65% of r²SCAN+rVV10's value. RPBE, without dispersion, has the same sign as r²SCAN+rVV10.", "zero_point_term_to_add_eV": {"r²SCAN+rVV10": -0.05}}, {"quantity": "reverse barrier", "definition": "The energy of the saddle less that of the path's end.", "eV": {"r²SCAN+rVV10": 0.4, "HSE06-D3(BJ)": 0.39, "rev-vdW-DF2": 0.35, "RPBE": 0.24, "ωB97M-V": 0.55}, "agreement": "The slab's 4 methods with dispersion span 0.20 eV, or 50% of r²SCAN+rVV10's value.", "zero_point_term_to_add_eV": {"r²SCAN+rVV10": -0.13}}, {"quantity": "largest rise", "definition": "Each method's own largest rise from one state to a later one, between the reactants and the products, among the states that it calculated. In r²SCAN+rVV10 it's from the adsorbed complex to the products apart.", "eV": {"r²SCAN+rVV10": 0.87, "HSE06-D3(BJ)": 0.84, "rev-vdW-DF2": 0.8, "RPBE": 0.66, "ωB97M-V": 0.94}, "agreement": "The slab's 4 methods with dispersion span 0.14 eV, or 16% of r²SCAN+rVV10's value."}, {"quantity": "adsorption energy", "definition": "The energy of the adsorbed complex less that of the reactants apart. It's negative where the gas binds, before it reacts. Only places near the reacting sites were searched.", "eV": {"r²SCAN+rVV10": -0.59, "HSE06-D3(BJ)": -0.6, "rev-vdW-DF2": -0.53, "RPBE": -0.07, "ωB97M-V": -0.56}, "agreement": "The slab's 4 methods with dispersion agree on the sign, and span 0.07 eV, or 12% of r²SCAN+rVV10's value. RPBE, without dispersion, has the same sign as r²SCAN+rVV10.", "zero_point_term_to_add_eV": {"r²SCAN+rVV10": 0.09}}, {"quantity": "reaction energy", "definition": "The energy of the products apart less that of the reactants apart. It's negative where the step releases energy. The surface after was relaxed from this path's end, and may not be in its lowest form.", "eV": {"r²SCAN+rVV10": 0.27, "HSE06-D3(BJ)": 0.21, "rev-vdW-DF2": 0.19, "RPBE": -0.46, "ωB97M-V": 0.32}, "agreement": "The slab's 4 methods with dispersion agree on the sign, and span 0.13 eV, or 48% of r²SCAN+rVV10's value. RPBE, without dispersion, has the opposite sign to r²SCAN+rVV10."}, {"quantity": "reaction energy to the lowest product found", "definition": "The same equation's energy, to the lowest product of a separate search over sites and conformers, which a learned potential proposed and DFT relaxed. No path to that product was calculated. This case's series take this value. Its route or site, before it relaxed: at the grafted Hf, with the molecule's hydrogen going straight to the NEtMe. In it Hf159 is bonded to N175, N178, N172, N134 and N142; N178 is bonded to H180, H181 and Hf159. It's the lower of the two in r²SCAN+rVV10, but in RPBE the product of the plain reaction energy lies lower.", "eV": {"r²SCAN+rVV10": 0.18, "HSE06-D3(BJ)": 0.16, "rev-vdW-DF2": 0.17, "RPBE": -0.33, "ωB97M-V": 0.18}, "agreement": "The slab's 4 methods with dispersion agree on the sign, and span 0.02 eV, or 11% of r²SCAN+rVV10's value. RPBE, without dispersion, has the opposite sign to r²SCAN+rVV10."}, {"quantity": "reaction energy before anything leaves", "definition": "The energy of the path's end less that of the reactants apart.", "eV": {"r²SCAN+rVV10": -0.17, "HSE06-D3(BJ)": -0.15, "rev-vdW-DF2": -0.08, "RPBE": 0.35, "ωB97M-V": -0.17}, "agreement": "The slab's 4 methods with dispersion agree on the sign, and span 0.09 eV, or 53% of r²SCAN+rVV10's value. RPBE, without dispersion, has the opposite sign to r²SCAN+rVV10.", "zero_point_term_to_add_eV": {"r²SCAN+rVV10": 0.08}}, {"quantity": "desorption energy of what leaves", "definition": "The energy of the products apart less that of the path's end. It includes the surface's relaxation afterwards, and no barrier to it was searched for.", "eV": {"r²SCAN+rVV10": 0.44, "HSE06-D3(BJ)": 0.36, "rev-vdW-DF2": 0.27, "RPBE": -0.81, "ωB97M-V": 0.49}, "agreement": "The slab's 4 methods with dispersion agree on the sign, and span 0.22 eV, or 50% of r²SCAN+rVV10's value. RPBE, without dispersion, has the opposite sign to r²SCAN+rVV10."}], "rate_constants": {"about": "log₁₀ of rates in s⁻¹ over one saddle at one site, by harmonic transition-state theory. Each takes its method's energies, and r²SCAN+rVV10's quantum vibrations of the atoms that the zero-point terms cover, with those under 50 cm⁻¹ raised to that. The spread is that of the methods with dispersion. It isn't the whole error, since tunnelling, other paths, anharmonic motion and the other atoms' entropy are left out. None is given where a barrier is too low for the theory, or from a molecule that the method binds by under 3kT. They haven't been checked against measurements, and aren't rates of growth or etching.", "tables": [{"of": "From the gas over the saddle. It's for a free site and an ideal gas at 1 Torr, and holds while adsorbed molecules mostly desorb again. None is given where they would mostly fill the site.", "rates": [{"celsius": 100, "log10_per_second": {"r²SCAN+rVV10": -0.1, "HSE06-D3(BJ)": -0.3, "rev-vdW-DF2": -0.7, "RPBE": -5.1, "ωB97M-V": -2.1}, "spread_in_decades": 2.0}, {"celsius": 200, "log10_per_second": {"r²SCAN+rVV10": 0.4, "HSE06-D3(BJ)": 0.2, "rev-vdW-DF2": -0.1, "RPBE": -3.5, "ωB97M-V": -1.2}, "spread_in_decades": 1.6}, {"celsius": 300, "log10_per_second": {"r²SCAN+rVV10": 0.7, "HSE06-D3(BJ)": 0.6, "rev-vdW-DF2": 0.4, "RPBE": -2.5, "ωB97M-V": -0.6}, "spread_in_decades": 1.3}, {"celsius": 400, "log10_per_second": {"r²SCAN+rVV10": 1.0, "HSE06-D3(BJ)": 0.9, "rev-vdW-DF2": 0.7, "RPBE": -1.7, "ωB97M-V": -0.1}, "spread_in_decades": 1.1}]}, {"of": "From the adsorbed complex over the saddle. The molecule can desorb instead, so this doesn't rank gases by how readily they react.", "rates": [{"celsius": 100, "log10_per_second": {"r²SCAN+rVV10": 3.3, "HSE06-D3(BJ)": 3.0, "rev-vdW-DF2": 3.6, "RPBE": null, "ωB97M-V": 1.7}, "spread_in_decades": 1.9}, {"celsius": 200, "log10_per_second": {"r²SCAN+rVV10": 5.3, "HSE06-D3(BJ)": 5.0, "rev-vdW-DF2": 5.5, "RPBE": null, "ωB97M-V": 4.0}, "spread_in_decades": 1.5}, {"celsius": 300, "log10_per_second": {"r²SCAN+rVV10": 6.6, "HSE06-D3(BJ)": 6.4, "rev-vdW-DF2": 6.7, "RPBE": null, "ωB97M-V": 5.6}, "spread_in_decades": 1.1}, {"celsius": 400, "log10_per_second": {"r²SCAN+rVV10": 7.5, "HSE06-D3(BJ)": 7.3, "rev-vdW-DF2": 7.6, "RPBE": null, "ωB97M-V": 6.6}, "spread_in_decades": 1.0}]}, {"of": "Backwards from the path's end over the saddle. The molecule can desorb instead, so this doesn't rank gases by how readily they react.", "rates": [{"celsius": 100, "log10_per_second": {"r²SCAN+rVV10": 8.8, "HSE06-D3(BJ)": 8.9, "rev-vdW-DF2": 9.5, "RPBE": null, "ωB97M-V": 6.8}, "spread_in_decades": 2.7}, {"celsius": 200, "log10_per_second": {"r²SCAN+rVV10": 9.6, "HSE06-D3(BJ)": 9.7, "rev-vdW-DF2": 10.2, "RPBE": null, "ωB97M-V": 8.1}, "spread_in_decades": 2.1}, {"celsius": 300, "log10_per_second": {"r²SCAN+rVV10": 10.2, "HSE06-D3(BJ)": 10.2, "rev-vdW-DF2": 10.6, "RPBE": null, "ωB97M-V": 8.9}, "spread_in_decades": 1.7}, {"celsius": 400, "log10_per_second": {"r²SCAN+rVV10": 10.5, "HSE06-D3(BJ)": 10.6, "rev-vdW-DF2": 10.9, "RPBE": null, "ωB97M-V": 9.4}, "spread_in_decades": 1.5}]}]}, "states": {"about": "All of these are r²SCAN+rVV10's, unless a key names another method. An atom's number is its place in the cell, and a bonded neighbour is any atom within about 1.3 times the sum of the covalent radii, which at a saddle can be a mere contact. Energies count from the surface before the step, with any arriving gas far away. An imaginary wavenumber is from DFT's curvature along a direction that the optimiser's model gave, so its size is a lower limit. Stiff vibrations are the harmonic ones above 1300 cm⁻¹, of the atoms around the reacting bonds alone. A slab's gap and edges are those of the whole thin slab at its k-points, surface states and underside included, so they aren't the material's own. Where a molecule has no bound empty level, its LUMO is a state of its box. The dipole is the whole cell's, and is positive where its positive end is on top.", "in_order": [{"state": "the surface before the step", "is": "a minimum", "lengths_Å": {"Hf159–N162": 2.06}, "bonded_neighbours_Å": {"Hf159": "N175 2.04, N162 2.06, N172 2.09, N134 2.12, N142 2.59", "N162": "C163 1.45, C161 1.45, Hf159 2.06"}, "bader_charges_e": {"Hf159": 2.51, "N162": -1.25}, "gap_eV": {"r²SCAN+rVV10": 3.77, "HSE06-D3(BJ)": 4.35}, "band_edges_from_the_vacuum_eV": {"r²SCAN+rVV10": {"highest_filled": -4.69, "lowest_empty": -0.92}, "HSE06-D3(BJ)": {"highest_filled": -5.29, "lowest_empty": -0.95}}, "dipole_e_Å": 0.39}, {"state": "the arriving gas", "is": "a molecule of NH₃", "lengths_Å": {"N178–H179": 1.01}, "stiff_vibrations_per_cm": [1669, 1671, 3472, 3592, 3593], "bonded_neighbours_Å": {"N178": "H180 1.01, H179 1.01, H181 1.01", "H179": "N178 1.01"}, "bader_charges_e": {"N178": -1.05, "H179": 0.35}, "homo_lumo_gap_eV": {"r²SCAN+rVV10": 6.23, "HSE06-D3(BJ)": 6.76}}, {"state": "the adsorbed complex", "is": "a minimum off the path, the lowest that was found with the gas whole, which may lie at another site", "energy_eV": -0.59, "lengths_Å": {"N178–H179": 1.02, "N178–H148": 2.06, "H180–N135": 2.1}, "stiff_vibrations_per_cm": [1656, 1699, 3331, 3407, 3548], "bonded_neighbours_Å": {"N135": "H140 1.01, H137 1.01, Si87 1.75", "H148": "N142 1.03", "N178": "H181 1.01, H180 1.02, H179 1.02", "H179": "N178 1.02", "H180": "N178 1.02"}, "bader_charges_e": {"N135": -1.53, "H148": 0.43, "N178": -1.16, "H179": 0.4, "H180": 0.4, "sum over the atoms from the gas": -0.01}, "gap_eV": {"r²SCAN+rVV10": 3.75, "HSE06-D3(BJ)": 4.3}, "dipole_e_Å": 0.42}, {"state": "the path's start", "is": "a minimum", "energy_eV": -0.41, "lengths_Å": {"H179–N162": 3.16, "Hf159–N178": 2.46, "N178–H179": 1.01, "Hf159–N162": 2.07}, "other_bonds_since_the_reactants": "N142–Hf159 parted"}, {"state": "the saddle", "is": "a saddle", "energy_eV": 0.23, "lengths_Å": {"H179–N162": 1.29, "Hf159–N178": 2.33, "N178–H179": 1.31, "Hf159–N162": 2.26}, "angles_deg": {"N178–H179–N162": 146, "Hf159–N162–H179": 76, "H179–N178–Hf159": 73, "N162–Hf159–N178": 66}, "imaginary_wavenumber_per_cm": 1166, "stiff_vibrations_per_cm": [1496, 1643, 1694, 3495, 3587], "bonded_neighbours_Å": {"Hf159": "N172 2.02, N175 2.05, N134 2.06, N162 2.26, N178 2.33, H179 2.31", "N162": "H179 1.29, C161 1.45, C163 1.46, Hf159 2.26", "N178": "H181 1.01, H180 1.01, H179 1.31, Hf159 2.33", "H179": "N162 1.29, N178 1.31, Hf159 2.31"}, "bader_charges_e": {"Hf159": 2.54, "N162": -1.24, "N178": -1.29, "H179": 0.49}, "gap_eV": {"r²SCAN+rVV10": 3.63, "HSE06-D3(BJ)": 4.11}, "dipole_e_Å": 0.76, "other_bonds_since_the_reactants": "N142–Hf159 parted"}, {"state": "the path's end", "is": "a minimum", "energy_eV": -0.17, "lengths_Å": {"H179–N162": 1.02, "Hf159–N178": 2.12, "N178–H179": 2.31, "Hf159–N162": 2.38}, "stiff_vibrations_per_cm": [1497, 1539, 3427, 3506, 3592], "bonded_neighbours_Å": {"Hf159": "N172 2.03, N175 2.05, N178 2.12, N134 2.13, N162 2.38", "N162": "H179 1.02, C163 1.47, C161 1.47, Hf159 2.38", "N178": "H180 1.01, H181 1.01, Hf159 2.12", "H179": "N162 1.02"}, "bader_charges_e": {"Hf159": 2.54, "N162": -1.13, "N178": -1.34, "H179": 0.39}, "gap_eV": {"r²SCAN+rVV10": 3.57, "HSE06-D3(BJ)": 4.03}, "dipole_e_Å": 0.82, "other_bonds_since_the_reactants": "N142–Hf159 parted"}, {"state": "the surface after the step", "is": "a minimum", "lengths_Å": {"Hf159–N178": 2.03}, "stiff_vibrations_per_cm": [1538, 3530, 3622], "bonded_neighbours_Å": {"Hf159": "N172 2.03, N178 2.03, N134 2.03, N175 2.05", "N178": "H181 1.01, H180 1.01, Hf159 2.03"}, "bader_charges_e": {"Hf159": 2.49, "N178": -1.35}, "gap_eV": {"r²SCAN+rVV10": 3.6, "HSE06-D3(BJ)": 4.11}, "band_edges_from_the_vacuum_eV": {"r²SCAN+rVV10": {"highest_filled": -4.37, "lowest_empty": -0.77}, "HSE06-D3(BJ)": {"highest_filled": -4.97, "lowest_empty": -0.85}}, "dipole_e_Å": 0.66, "other_bonds_since_the_reactants": "N142–Hf159 parted"}, {"state": "the leaving gas", "is": "a molecule of C₃H₉N", "lengths_Å": {"H179–N162": 1.01}, "stiff_vibrations_per_cm": [1473, 3492], "bonded_neighbours_Å": {"N162": "H179 1.01, C163 1.45, C161 1.45", "H179": "N162 1.01"}, "bader_charges_e": {"N162": -1.03, "H179": 0.33}, "homo_lumo_gap_eV": {"r²SCAN+rVV10": 5.15, "HSE06-D3(BJ)": 5.6}}]}, "structures": {"about": "Positions in Å of the reacting groups and the atoms that hold them, with the vacuum along +z. The slab is periodic in its plane, so two bonded atoms may be printed a cell apart. The minima and saddles are r²SCAN+rVV10's.", "the path's start": "N134 1.94 8.92 14.47; Hf159 2.43 9.02 16.45; C160 -0.73 9.78 17.30; C161 -0.45 8.32 17.60; N162 0.93 7.94 17.40; C163 1.15 6.58 17.85; H164 -0.43 10.04 16.28; H165 -0.18 10.44 17.98; H166 -1.80 10.00 17.39; H167 -0.75 8.11 18.65; H168 -1.11 7.68 16.98; H169 2.17 6.27 17.65; H170 0.47 5.87 17.34; H171 0.96 6.47 18.93; N172 4.15 7.90 16.45; N175 2.43 11.08 16.53; N178 3.30 9.47 18.70; H179 3.44 8.60 19.20; H180 2.62 10.01 19.23; H181 4.17 9.99 18.71", "the saddle": "N134 1.96 8.98 14.52; Hf159 2.53 9.50 16.43; C160 -0.72 9.14 17.41; C161 -0.11 7.78 17.15; N162 1.33 7.81 17.33; C163 1.95 6.50 17.22; H164 -0.36 9.89 16.70; H165 -0.48 9.49 18.42; H166 -1.81 9.12 17.32; H167 -0.56 7.03 17.83; H168 -0.37 7.45 16.13; H169 2.98 6.55 17.57; H170 1.98 6.14 16.18; H171 1.42 5.76 17.82; N172 4.46 8.93 16.51; N175 2.21 11.52 16.60; N178 2.44 9.51 18.77; H179 1.75 8.48 18.35; H180 1.92 10.19 19.31; H181 3.27 9.27 19.30", "the path's end": "N134 1.97 9.00 14.57; Hf159 2.59 9.44 16.56; C160 -0.71 8.69 17.43; C161 -0.03 7.45 16.87; N162 1.41 7.47 17.18; C163 2.11 6.23 16.83; H164 -0.36 9.60 16.93; H165 -0.51 8.80 18.50; H166 -1.79 8.64 17.29; H167 -0.49 6.54 17.28; H168 -0.14 7.41 15.78; H169 3.13 6.28 17.21; H170 2.16 6.14 15.74; H171 1.60 5.35 17.23; N172 4.51 8.80 16.60; N175 2.27 11.46 16.40; N178 2.45 9.70 18.65; H179 1.50 7.64 18.18; H180 1.90 10.41 19.11; H181 2.94 9.19 19.38"}, "run_times": ["search for the lowest product with the learned potential PET-MAD and D3(BJ), 4 runs (181 to 208 atoms): 537 to 1,248 s each on 16 vCPUs (AMD EPYC, Intel Xeon).", "first guesses at the step's saddles with the learned potential PET-MAD and D3(BJ), 4 runs (181 to 208 atoms): 603 to 1,468 s each on 16 vCPUs (AMD EPYC, Intel Xeon).", "relaxations with a learned potential, and not DFT, 5 runs (168 to 195 atoms): 47 to 78 s each on one shared H100.", "checks of the proposed structures with the learned potential PET-MAD and D3(BJ), 5 runs (181 to 208 atoms): 97 to 376 s each on 8 vCPUs (AMD EPYC).", "r²SCAN+rVV10 relaxation in our DFT code, with the learned potential PET-MAD choosing the steps, 26 runs (159 to 195 atoms): 34 to 220 s each on 16 vCPUs (AMD EPYC, Intel Xeon).", "r²SCAN+rVV10 single point in our DFT code, with a search for lower electronic states, 29 runs (159 to 195 atoms): 48 to 592 s each on 16 vCPUs (AMD EPYC, AMD EPYC 9755, Intel Xeon).", "r²SCAN+rVV10 relaxation of a molecule in our DFT code, with the learned potential PET-MAD choosing the steps (49 atoms): 59 s on 16 vCPUs (AMD EPYC).", "r²SCAN+rVV10 single point of a molecule in our DFT code, with a search for lower electronic states (49 atoms): 69 s on 16 vCPUs (AMD EPYC).", "r²SCAN+rVV10 relaxation of a molecule in our DFT code, with the learned potential PET-MAD choosing the steps, 3 runs (4 to 13 atoms): 14 to 41 s each on 8 vCPUs (AMD EPYC, AMD EPYC 9755).", "r²SCAN+rVV10 single point of a molecule in our DFT code, with a search for lower electronic states, 3 runs (4 to 13 atoms): 14 to 51 s each on 8 vCPUs (AMD EPYC, AMD EPYC 9755).", "search for the step's paths with the learned potential PET-MAD and D3(BJ) (181 atoms): 8,367 s on 16 vCPUs (AMD EPYC).", "searches for saddles and their ends with a learned potential, and not DFT, 3 runs (181 atoms): 35 to 641 s each on one shared H100.", "turning groups about their bonds, with no energies: 3 s on 4 vCPUs (AMD EPYC).", "r²SCAN+rVV10 search for saddles and their ends in our DFT code, with the learned potential PET-MAD choosing the steps (181 atoms): 1,351 s on 16 vCPUs (Intel Xeon).", "rev-vdW-DF2 single point in our DFT code, with a search for lower electronic states, 2 runs (168 to 177 atoms): 55 to 181 s each on 16 vCPUs (AMD EPYC, Intel Xeon).", "RPBE single point in our DFT code, with a search for lower electronic states, 2 runs (168 to 177 atoms): 28 to 91 s each on 16 vCPUs (AMD EPYC).", "HSE06-D3(BJ) single point in our DFT code, with a search for lower electronic states, 2 runs (168 to 177 atoms): 176 to 180 s each on 16 vCPUs (AMD EPYC).", "ωB97M-V single point in our DFT code, with a search for lower electronic states, 2 runs (168 to 177 atoms): 499 to 573 s each on 16 vCPUs (AMD EPYC).", "rev-vdW-DF2 single point of a molecule in our DFT code, with a search for lower electronic states, 2 runs (4 to 13 atoms): 11 to 17 s each on 8 vCPUs (AMD EPYC).", "RPBE single point of a molecule in our DFT code, with a search for lower electronic states, 2 runs (4 to 13 atoms): 7 to 13 s each on 8 vCPUs (AMD EPYC).", "HSE06-D3(BJ) single point of a molecule in our DFT code, with a search for lower electronic states, 2 runs (4 to 13 atoms): 15 to 25 s each on 8 vCPUs (AMD EPYC).", "ωB97M-V single point of a molecule in our DFT code, with a search for lower electronic states, 2 runs (4 to 13 atoms): 38 to 60 s each on 8 vCPUs (AMD EPYC).", "rev-vdW-DF2 single points on 4 structures in our DFT code, with a search for lower electronic states (181 atoms): 430 s on 16 vCPUs (Intel Xeon).", "RPBE single points on 4 structures in our DFT code, with a search for lower electronic states (181 atoms): 184 s on 16 vCPUs (Intel Xeon).", "HSE06-D3(BJ) single points on 4 structures in our DFT code, with a search for lower electronic states (181 atoms): 921 s on 16 vCPUs (AMD EPYC).", "ωB97M-V single points on 4 structures in our DFT code, with a search for lower electronic states (181 atoms): 6,085 s on 16 vCPUs (AMD EPYC 9755).", "r²SCAN+rVV10 force constants by finite differences in our DFT code, 5 runs (168 to 181 atoms): 402 to 1,978 s each on 16 vCPUs (AMD EPYC, AMD EPYC 9755, Intel Xeon).", "r²SCAN+rVV10 force constants by finite differences in our DFT code, 2 runs (4 to 13 atoms): 47 to 179 s each on 8 vCPUs (AMD EPYC, Intel Xeon)."]}